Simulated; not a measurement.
{"formula": "Co3B7O13Cl", "space_group": "R3c", "property": "surface energy and band edges", "of": {"face": "(0 0 0 1)", "terminations": ["3 O, with 3 B at 0.08 Å beneath it as cut", "3 O, with 3 Co at 0.59 Å beneath it as cut"]}, "method": {"name": "r²SCAN+U (U = 2.3 eV on Co) on a slab", "program": "dft"}, "notes": ["The cut breaks 4.7 B–O (1.46 Å) and 4.7 Co–O (2.03 Å) bonds per nm², for the two new faces together.", "The slab's two sides differ, so its energy and stress are their means, and any pair of numbers is in the order of the terminations.", "With a U, the d or f electrons at a face may have several states, and no other was sought.", "The slab is bare and stoichiometric. A learned potential (PET-OMat) chose its cut.", "The remaining notes are on the crystal's structure and ground state.", "In our tests on oxides, the gap in r²SCAN with a U missed measured ones by 0.5 eV on average, and was about as often too wide as too narrow.", "r²SCAN+U can choose the wrong magnetic order, or give one to a crystal that really has none."], "caution": "Some of these results are doubtful; see the notes after them.", "structure": {"cell": {"a": 8.546, "c": 21.026}, "sites": [["Co", "18b", 0.0384, 0.5177, 0], ["B", "6a", 0, 0, 0.1085], ["B", "18b", 0.0037, 0.5017, 0.2564], ["B", "18b", 0.1019, 0.2043, 0.4783], ["O", "6a", 0, 0, 0.4956], ["O", "18b", 0.0002, 0.1601, 0.6115], ["O", "18b", 0.0229, 0.2212, 0.9191], ["O", "18b", 0.0259, 0.4377, 0.6949], ["O", "18b", 0.0709, 0.3759, 0.1372], ["Cl", "6a", 0, 0, 0.2736]], "relaxed_in": "r²SCAN+U (U = 2.3 eV on Co)", "starting_structure": "a calculated one from the Materials Project", "slab": {"atoms": 144, "thickness_A": 21.0, "surface_cell": {"a": 8.55, "b": 8.55, "gamma": 120.0}}}, "values": {"mean_surface_energy_J_per_m2": null, "ionisation_energy_eV": null, "electron_affinity_eV": null}, "ground_state": {"method": "r²SCAN+U", "program": "dft", "energy_above_hull_meV_per_atom": 0, "magnetic_order": "antiferromagnetic"}, "notes_on_the_results": {"notes": ["As cut, the slab has an electric field inside, from a polar cut or from charge that passes between its sides, and it wasn't relaxed. Another termination of this face needn't have one. Such a field tilts a slab's levels, and makes its energy depend on its thickness. So its figures are unreliable, and none is given as a value."], "on_the_method": {"known_error": "None applies, since it gives no value."}}, "run_times": {"this_property": ["The learned potential PET-OMat, first guess at the structure, which DFT may not use (48 atoms): 14 s on 4 vCPUs (Intel Xeon).", "The learned potential PET-OMat, screening and relaxations of candidate slabs, 8 runs: from 10 s (at most 96 atoms) to 17 min (at most 200 atoms, 9 faces) on 16 vCPUs, summing to 38 min.", "r²SCAN+U single point, 21 runs (spin-polarised): from 60 s (48 atoms, 36 k-points) to 97 min (144 atoms, 49 k-points, cell with vacuum) on 16 vCPUs (Intel Xeon), summing to 8.1 h.", "r²SCAN+U single point, 5 runs (spin-polarised, cell with vacuum): from 53 min (240 atoms, 28 k-points) to 4.4 h (240 atoms, 35 k-points) on 32 vCPUs (Intel Xeon), summing to 9.2 h.", "r²SCAN+U relaxation in a fixed cell, 3 runs (spin-polarised): from 2.5 min (48 atoms, 36 k-points, 6 steps) to 41 min (240 atoms, 4 k-points, cell with vacuum, 14 steps) on 16 vCPUs (Intel Xeon), summing to 64 min.", "r²SCAN+U single point with band energies, 2 runs (spin-polarised): 39 s (48 atoms, 16 k-points, bands at 1 k-point) and 22 min (240 atoms, 6 k-points, bands at 17 k-points, cell with vacuum) on 16 vCPUs (Intel Xeon).", "HSE06 single point (48 atoms, 16 k-points, spin-polarised): 6.1 min on 16 vCPUs (Intel Xeon).", "HSE06 single point, with its SCF unconverged (144 atoms, 2 k-points, spin-polarised, cell with vacuum): 44 min on 32 vCPUs (Intel Xeon).", "HSE06 single point (144 atoms, 2 k-points, spin-polarised, cell with vacuum): 9.4 h on 32 vCPUs (Intel Xeon).", "Together these used 784 vCPU-hours.", "These runs were for 7 cuts of its faces together."]}}